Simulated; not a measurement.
{"material": "amorphous Al₄₁Si₂₆Mg₁₉Sr₁₄ oxide", "nominal_atomic_percent": {"Al": 16.63, "Mg": 7.71, "O": 59.43, "Si": 10.55, "Sr": 5.68}, "how_its_cells_were_made": "The learned potential PET-MAD-S 1.6 cooled 6 melts of about 98 atoms (starting temperature 3700 to 4100 K) at 81 to 89 K/ps, with its pressure corrected to DFT's, to 45% of their starting temperature, and then to 300 K in a few ps. VASP, in r²SCAN+rVV10 without spin, then relaxed each glass's atoms and volume at 0 K. Springs kept the hot anions from pairing. So fast a quench leaves more disorder than a real glass has, and the composition may really crystallise or unmix.", "cell": "Number 4 of 6. One cell's values scatter about the glass's.", "atoms_in_the_cell": {"Al": 18, "Mg": 8, "O": 62, "Si": 11, "Sr": 5}, "structure": {"method": "A learned potential's quench, last relaxed in r²SCAN+rVV10 by our DFT code.", "cubic_cell_side_angstrom": 10.921, "positions_angstrom": {"Al": [[4.65, 5.34, 7.38], [10.34, 6.02, 3.44], [5.47, 4.67, 1.34], [1.92, 4.41, 7.61], [2.8, 1.16, 4.62], [6.86, 7.15, 0.54], [9.7, 4.06, 5.38], [4.39, 7.78, 1.16], [3.89, 3.23, 5.39], [7.97, 0.03, 10.73], [1.3, 3.93, 4.53], [4.16, 9.51, 3.59], [4.66, 6.88, 4.85], [7.01, 9.52, 2.49], [5.61, 1.34, 10.71], [5.49, 9.23, 9.5], [8.06, 2.36, 8.87], [0.13, 10.77, 10.85]], "Mg": [[4.13, 8.58, 6.99], [9.94, 7.9, 0.87], [1.56, 8.38, 2.03], [7.2, 3.64, 6.75], [6.07, 4.43, 4.18], [9.76, 8.85, 3.98], [10.55, 0.92, 5.42], [3.55, 3.68, 10.15]], "O": [[5.51, 7.92, 10.61], [5.83, 5.96, 8.48], [3.8, 9.32, 8.99], [7.31, 3.94, 8.78], [8.1, 3.85, 4.46], [3.73, 1.56, 6.07], [2.43, 9.02, 3.78], [6.84, 4.16, 2.3], [3.81, 4.28, 1.66], [1.35, 9.83, 9.58], [9.59, 0.05, 3.81], [7.64, 8.79, 4.01], [7.38, 1.7, 10.36], [6.07, 9.11, 7.82], [10.78, 7.51, 2.69], [2.97, 6.86, 1.91], [2.32, 7.27, 9.77], [9.73, 2.78, 9.21], [7.54, 5.84, 10.54], [10.56, 0.98, 1.36], [1.85, 4.7, 10.58], [9.46, 10.55, 9.99], [4.1, 6.71, 6.5], [6.29, 6.39, 4.32], [0.89, 5.67, 8.31], [0.79, 1.33, 9.98], [8.45, 8.0, 8.67], [0.16, 8.94, 5.4], [4.79, 8.67, 4.98], [2.51, 9.52, 6.5], [7.37, 7.37, 6.33], [2.42, 4.27, 5.94], [8.96, 6.71, 4.33], [0.27, 9.37, 0.97], [6.39, 0.13, 3.44], [0.03, 5.22, 4.88], [8.38, 9.75, 6.7], [6.22, 10.51, 10.42], [7.49, 1.8, 7.32], [9.54, 4.73, 2.4], [1.26, 2.88, 8.04], [2.62, 2.77, 4.05], [8.15, 10.76, 1.59], [8.98, 4.34, 6.85], [3.12, 8.99, 0.61], [3.93, 5.52, 3.93], [5.36, 1.64, 1.49], [1.48, 4.85, 2.89], [3.51, 4.47, 8.34], [3.92, 0.37, 3.47], [5.22, 8.96, 2.29], [5.44, 4.26, 10.57], [7.91, 8.26, 1.33], [5.59, 6.4, 1.53], [5.32, 4.19, 6.12], [4.23, 1.81, 9.82], [10.78, 6.51, 10.59], [8.68, 2.25, 2.44], [5.3, 2.56, 4.07], [1.39, 0.22, 4.84], [10.74, 0.85, 7.45], [10.82, 2.77, 4.89]], "Si": [[9.33, 0.75, 2.38], [2.56, 8.86, 10.01], [0.08, 1.94, 8.63], [5.32, 1.28, 3.04], [6.48, 5.03, 9.6], [1.62, 9.53, 5.17], [7.62, 8.55, 7.43], [3.0, 5.36, 2.57], [1.25, 6.03, 9.89], [7.55, 7.32, 4.72], [8.32, 3.76, 2.84]], "Sr": [[2.77, 0.74, 8.22], [6.62, 0.18, 5.9], [0.21, 3.34, 0.85], [10.47, 9.38, 7.92], [9.32, 5.71, 8.66]]}}, "density": {"method": "The volume that VASP's r²SCAN+rVV10 gave after the learned potential's quench.", "known_error": "It was 4% from the measured density (root mean square) in 45 oxide glasses and dense films.", "g_per_cm3": 3.08}, "thermal_conductivity": {"method": "Calculated by the harmonic theory of Allen and Feldman, in r²SCAN+rVV10 without spin, by our plane-wave PAW DFT code. That relaxed the cell's atoms again at its volume, to 0.003 eV/Å, and found its force constants by perturbation theory, at 500 eV and Γ. They were interpolated to 4×4×4 wavevectors, with the long-ranged forces of the Born charges. A mode's diffusivity sums its couplings to the others by the heat flux, and we gave that sum's delta function a Gaussian's standard deviation of 1.3 meV, which is four spacings of the lower half of the modes. The modes have Bose–Einstein statistics, and the structure is frozen at every temperature. Anharmonicity, the long free paths of sound waves, any electrons' heat and a film's interfaces are left out.", "known_error": "It usually reads low, and it failed its check on films. For about 55 bulk oxide glasses at room temperature, it gave a median 0.8 of the measured value, and 0.65 to 1.1 for eight in ten. About a quarter of those were measured as diffusivities, which we multiplied by our own heat capacities. For 19 oxide and nitride films the median was 0.8 too, but that range was 0.5 to 1.6, and it predicted the changes between one laboratory's films no better than assuming none. In–Zn and In–Ga–Zn oxides read 0.45 to 0.75, and no oxide of Hf or Zr could be checked. Other temperatures are nearly unchecked, and the cold values can be much lower still, as Si₃N₄'s was at 100 K.", "at_300_k_w_per_m_k": 1.01, "along_x_y_and_z_at_300_k_w_per_m_k": [1.08, 0.999, 0.933], "by_temperature_w_per_m_k": {"100 K": 0.466, "150 K": 0.677, "200 K": 0.826, "250 K": 0.93, "300 K": 1.01, "400 K": 1.1, "500 K": 1.16, "600 K": 1.19}}, "dielectric_response": {"method": "Perturbation theory in r²SCAN+rVV10 by our DFT code, on a shifted 2×2×2 mesh, with the ions' part from the harmonic modes at Γ. One soft mode can dominate that part in a cell.", "known_error": "These weren't themselves checked against measurements. In 356 oxide cells both constants were a median 2% above those of a method in VASP, whose static constant erred by about 25% against measured oxides. That one was 1.6 to 1.8 times too high for five of nine films with much La or Zr, and only 0.4 to 0.6 of the four highest measured constants, those of Nb₂O₅, SrTa₂O₆, LaLuO₃ and a bismuth borate.", "electronic_dielectric_constant": 2.65, "static_dielectric_constant": 8.57, "mean_born_charges_e": {"Al": 2.66, "Mg": 2.03, "O": -1.77, "Si": 3.05, "Sr": 2.43}}, "run_times": ["r²SCAN+rVV10 relaxation, perturbation theory with a field and Allen–Feldman sums in our DFT code (104 atoms): 512 s on 16 vCPUs (AMD EPYC)."]}